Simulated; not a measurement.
{"material": "amorphous In₀.₈Mg₀.₂O₁.₄ on monolayer WSe₂", "family": "amorphous insulators on monolayer channels", "design": {"channel": "WSe2", "host": "In", "guest": "Mg", "share": 0.2, "nitrogen": 0}, "what": "one periodic stack of amorphous In₀.₈Mg₀.₂O₁.₄ and monolayer WSe₂, with two interfaces", "formula": "In48Mg12W12H8O88Se24", "method": "A stack is periodic, with one perfect trigonal prismatic sheet of 12 formula units between the two faces of a film of the insulator. The film was melted and quenched alone by the learned potential PET-MAD, with every mass set to 25 u, and four hydrogens on each face, which extra anions balance (two H₂O in an oxide). Restraints kept it within 21 Å, the anions apart, and each hydrogen on an anion near its face. That potential, with D3's dispersion, laid the sheet on the film and set the stack's height. Then r²SCAN+rVV10 relaxed its atoms for up to about eight steps at Γ, and r²SCAN at one other k-point lined up the sheet and the film's middle by the potentials at their atoms. The insulator's edges are medians over 6 cells of the glass alone, which PET-MAD quenched and r²SCAN relaxed. They are from PBE0 with 1/ε∞ of exact exchange, in one snapshot of PET-MAD's zero-point and 300 K vibrations. The sheet is cut from the 2H crystal, as r²SCAN+rVV10 relaxes that. Its edges are the free sheet's in HSE06, each moved as spin–orbit coupling moves r²SCAN's. The code is our DFT code, but for the crystal, the spin–orbit shifts and the glass's ε∞, which are VASP's.", "check_against_measurements": {"summary": "This method failed its check, against 20 barriers for holes by photoemission on MoS₂ and WS₂ of one or more layers. A change of insulator was 1.31 eV off (root mean square), where 0.5 was allowed and predicting no change gives 1.28. The values were 1.0 eV off, and the worst, one each of TiO₂ and ZnO, 2.5 eV. Three changes of channel on silica were 0.95 eV off, against 0.57. Six conduction edges by internal photoemission were from 0.4 eV too low to 1.4 eV too high. These figures are from before hydrogen was tethered to the anions in the melt. The channel's gap, which the barrier for electrons subtracts, is unchecked, as are the density, the permittivity and the bonds.", "properties": {}}, "caveats": ["The barriers rest on the dipoles of the film's faces, which the potential and the assumed amount of hydrogen set, and the standard errors leave that out. The potential feels no long-range field, and nothing keeps a film unpolarised. So a stack's barriers are for the film's middle, between faces whose own can differ by 2 eV. An insulator that is grown on a sheet may meet it quite differently, and its screening of the sheet's gap isn't included.", "A stack has a gap if r²SCAN gives it over 0.3 eV at its one k-point. The others are averaged in, and the mean is unsound if they are the majority.", "By our own rule, a cell is partly crystallised if its cations' strongest Bragg peak is over half a perfect crystal's. Glassy ones have 0.15 to 0.4 of it, and some lie between.", "The hybrid's gaps of these glasses can miss those of real films by about 2 eV either way. Silica's is 9.9 eV against a measured 8.9 (Afanas'ev and Stesmans, 2000).", "The quick quench leaves defects in some films, such as molecules of water, or silicon with under four anions."], "this_stack": {"electron_barrier_ev": -0.827, "hole_barrier_ev": 1.895, "r2scan_gap_at_one_k_point_ev": 1.581}, "mean_of_all_stacks": {"electron_barrier_ev": -1.091, "hole_barrier_ev": 2.159, "percent_with_a_gap": 100.0}, "partly_crystallised": false, "strongest_bragg_peak_of_the_cations": 0.262, "closest_pair_across_without_hydrogen": {"atoms": "Se–O", "angstrom": 3.16}, "hydrogens_on_no_anion": 0, "oxygens_with_two_or_more_hydrogens": 0, "quench_ps": 15.6, "structure_from_learned_potential": {"lattice_angstrom": [[11.424, 0.0, 0.0], [-5.712, 9.894, 0.0], [0.0, 0.0, 26.561]], "sites_fractional": [["W", 0.1639, 0.6475, 0.0659], ["Se", 0.8312, 0.313, 0.0041], ["Se", 0.8293, 0.3135, 0.1283], ["W", 0.3302, 0.9803, 0.0655], ["Se", 0.9972, 0.6464, 0.0031], ["Se", 0.9968, 0.647, 0.1285], ["W", 0.1641, 0.1465, 0.0657], ["Se", 0.831, 0.8129, 0.0025], ["Se", 0.8315, 0.8144, 0.1279], ["W", 0.33, 0.4792, 0.0661], ["Se", 0.9984, 0.1484, 0.0029], ["Se", 0.9969, 0.146, 0.1282], ["W", 0.4956, 0.813, 0.0648], ["Se", 0.1637, 0.4796, 0.0044], ["Se", 0.1641, 0.4809, 0.1288], ["W", 0.4969, 0.3131, 0.0659], ["Se", 0.1639, 0.9804, 0.0028], ["Se", 0.1638, 0.9799, 0.1285], ["W", 0.6647, 0.6473, 0.0656], ["Se", 0.3306, 0.3135, 0.0032], ["Se", 0.3305, 0.3127, 0.1286], ["W", 0.8318, 0.9801, 0.0648], ["Se", 0.4966, 0.6454, 0.0033], ["Se", 0.4973, 0.6479, 0.1278], ["W", 0.6625, 0.1465, 0.0655], ["Se", 0.3292, 0.813, 0.0025], ["Se", 0.3308, 0.8141, 0.1281], ["W", 0.8304, 0.4809, 0.0658], ["Se", 0.497, 0.1471, 0.0029], ["Se", 0.497, 0.1467, 0.1286], ["W", 0.9978, 0.8139, 0.0655], ["Se", 0.6636, 0.4799, 0.0032], ["Se", 0.6637, 0.481, 0.1281], ["W", 0.9978, 0.3136, 0.0665], ["Se", 0.6637, 0.9803, 0.0024], ["Se", 0.6637, 0.9785, 0.1262], ["O", 0.7382, 0.3295, 0.6865], ["In", 0.7516, 0.3329, 0.462], ["In", 0.4291, 0.6232, 0.4505], ["Mg", 0.1773, 0.3787, 0.2777], ["Mg", 0.7012, 0.0898, 0.3679], ["O", 0.311, 0.0525, 0.3082], ["O", 0.6101, 0.399, 0.2481], ["O", 0.1407, 0.2186, 0.3153], ["In", 0.8291, 0.6268, 0.7819], ["O", 0.8196, 0.9644, 0.8071], ["O", 0.7607, 0.1429, 0.6232], ["O", 0.1669, 0.9945, 0.7193], ["In", 0.6375, 0.7903, 0.8148], ["O", 0.4756, 0.3668, 0.3333], ["O", 0.6402, 0.1298, 0.8261], ["Mg", 0.685, 0.7745, 0.3617], ["In", 0.7695, 0.6827, 0.4787], ["In", 0.2625, 0.2534, 0.4685], ["In", 0.1502, 0.8069, 0.7604], ["O", 0.1606, 0.2769, 0.6696], ["O", 0.3295, 0.8626, 0.7084], ["In", 0.6026, 0.4274, 0.5571], ["O", 0.997, 0.9009, 0.3273], ["O", 0.2494, 0.6122, 0.4188], ["O", 0.6709, 0.6231, 0.8262], ["O", 0.8533, 0.4502, 0.301], ["In", 0.0559, 0.9221, 0.4602], ["O", 0.4773, 0.1589, 0.7274], ["O", 0.3951, 0.1997, 0.42], ["O", 0.5104, 0.7858, 0.6551], ["O", 0.7932, 0.1232, 0.5144], ["O", 0.5018, 0.7213, 0.8795], ["O", 0.3626, 0.4245, 0.4246], ["In", 0.988, 0.4507, 0.8373], ["O", 0.959, 0.774, 0.5234], ["O", 0.5111, 0.7033, 0.3197], ["In", 0.184, 0.4765, 0.6373], ["Mg", 0.5829, 0.3496, 0.7005], ["O", 0.3047, 0.9709, 0.8051], ["In", 0.1452, 0.8584, 0.3109], ["In", 0.2848, 0.1922, 0.3514], ["O", 0.2286, 0.8816, 0.4484], ["O", 0.0051, 0.8301, 0.6264], ["O", 0.2365, 0.5389, 0.7135], ["In", 0.9965, 0.9921, 0.7658], ["In", 0.9515, 0.1812, 0.6497], ["O", 0.8162, 0.4298, 0.8903], ["In", 0.4875, 0.476, 0.7979], ["O", 0.2754, 0.7795, 0.2857], ["In", 0.9904, 0.1617, 0.5294], ["O", 0.9261, 0.7191, 0.4259], ["In", 0.862, 0.6604, 0.6653], ["O", 0.3873, 0.5127, 0.6245], ["In", 0.3066, 0.6475, 0.8422], ["In", 0.5492, 0.5715, 0.6781], ["O", 0.7619, 0.9595, 0.3914], ["O", 0.5449, 0.4017, 0.633], ["O", 0.6672, 0.6939, 0.2301], ["O", 0.1993, 0.6558, 0.6135], ["O", 0.7296, 0.7477, 0.6446], ["O", 0.6688, 0.4634, 0.4801], ["In", 0.5042, 0.683, 0.5787], ["O", 0.4943, 0.834, 0.4575], ["O", 0.4558, 0.8086, 0.7976], ["O", 0.73, 0.6383, 0.3281], ["O", 0.983, 0.8184, 0.7948], ["In", 0.3158, 0.0871, 0.5549], ["O", 0.9154, 0.2453, 0.8621], ["O", 0.3539, 0.4647, 0.2445], ["In", 0.319, 0.1492, 0.777], ["O", 0.0711, 0.3453, 0.5716], ["O", 0.7846, 0.118, 0.2279], ["In", 0.6171, 0.8336, 0.2568], ["O", 0.2681, 0.1202, 0.6267], ["O", 0.463, 0.9281, 0.3653], ["O", 0.6636, 0.027, 0.7313], ["O", 0.1341, 0.6406, 0.5108], ["O", 0.5313, 0.945, 0.2304], ["O", 0.4865, 0.0585, 0.6283], ["In", 0.0753, 0.3896, 0.396], ["O", 0.7036, 0.3039, 0.5474], ["O", 0.8219, 0.4412, 0.7933], ["O", 0.4237, 0.3875, 0.7273], ["In", 0.8575, 0.7758, 0.2709], ["O", 0.6188, 0.6534, 0.4235], ["O", 0.6464, 0.1658, 0.3094], ["O", 0.072, 0.6764, 0.3548], ["Mg", 0.0809, 0.0185, 0.6534], ["O", 0.9489, 0.4527, 0.4325], ["O", 0.9818, 0.3272, 0.7681], ["O", 0.1739, 0.501, 0.329], ["In", 0.341, 0.8162, 0.5099], ["In", 0.0617, 0.7084, 0.5746], ["O", 0.1565, 0.1819, 0.7873], ["O", 0.4556, 0.0535, 0.5098], ["In", 0.7025, 0.9626, 0.465], ["O", 0.6529, 0.1379, 0.4317], ["Mg", 0.9165, 0.4324, 0.7239], ["O", 0.1117, 0.0867, 0.4085], ["Mg", 0.7024, 0.8827, 0.6913], ["In", 0.5416, 0.5265, 0.2805], ["O", 0.9789, 0.637, 0.722], ["O", 0.3161, 0.4862, 0.809], ["In", 0.4366, 0.0373, 0.4287], ["O", 0.4771, 0.3004, 0.8267], ["In", 0.6582, 0.3132, 0.8399], ["Mg", 0.6412, 0.3368, 0.3145], ["O", 0.9106, 0.0109, 0.6977], ["O", 0.8655, 0.555, 0.6004], ["In", 0.5436, 0.428, 0.4104], ["In", 0.0628, 0.5778, 0.2782], ["O", 0.2543, 0.883, 0.5685], ["O", 0.8348, 0.8985, 0.495], ["O", 0.0086, 0.7275, 0.2539], ["O", 0.963, 0.0471, 0.5956], ["O", 0.1041, 0.3146, 0.4685], ["O", 0.1424, 0.0838, 0.5133], ["O", 0.7918, 0.9157, 0.2972], ["O", 0.9822, 0.3811, 0.6625], ["O", 0.6557, 0.6469, 0.5483], ["O", 0.1385, 0.646, 0.8105], ["In", 0.4006, 0.7207, 0.7243], ["In", 0.9606, 0.0584, 0.3496], ["In", 0.6202, 0.0865, 0.5611], ["In", 0.8599, 0.5799, 0.363], ["O", 0.6988, 0.3958, 0.3872], ["O", 0.354, 0.5962, 0.5225], ["In", 0.8563, 0.8387, 0.576], ["O", 0.5841, 0.7143, 0.7388], ["O", 0.5074, 0.8657, 0.5611], ["O", 0.3913, 0.2986, 0.539], ["O", 0.1504, 0.508, 0.8917], ["In", 0.3717, 0.8442, 0.6261], ["O", 0.9084, 0.2215, 0.3533], ["In", 0.8137, 0.1401, 0.7918], ["In", 0.4867, 0.0024, 0.7753], ["Mg", 0.3366, 0.315, 0.6251], ["O", 0.0365, 0.4015, 0.2421], ["In", 0.8293, 0.3607, 0.6139], ["In", 0.4531, 0.9972, 0.2934], ["Mg", 0.3382, 0.0446, 0.6768], ["In", 0.8568, 0.2719, 0.2813], ["In", 0.3352, 0.7041, 0.3479], ["Mg", 0.1562, 0.4778, 0.5169], ["In", 0.0917, 0.6676, 0.4364], ["Mg", 0.6362, 0.1331, 0.6789], ["In", 0.1869, 0.3552, 0.7476], ["O", 0.7026, 0.5504, 0.7178], ["H", 0.6209, 0.027, 0.223], ["H", 0.3683, 0.5058, 0.2118], ["H", 0.6899, 0.4481, 0.2279], ["H", 0.857, 0.1328, 0.2055], ["H", 0.8561, 0.216, 0.8908], ["H", 0.5147, 0.6666, 0.9041], ["H", 0.158, 0.4282, 0.8961], ["H", 0.8124, 0.4009, 0.9247]]}, "structure_after_r2scan": {"lattice_angstrom": [[11.424, 0.0, 0.0], [-5.712, 9.894, 0.0], [0.0, 0.0, 26.561]], "sites_fractional": [["W", 0.1789, 0.5933, 0.0655], ["Se", 0.8459, 0.2598, 0.0024], ["Se", 0.8458, 0.2621, 0.1279], ["W", 0.3458, 0.9264, 0.0659], ["Se", 0.0139, 0.595, 0.0023], ["Se", 0.0125, 0.5932, 0.1287], ["W", 0.179, 0.0933, 0.0662], ["Se", 0.8466, 0.7607, 0.0025], ["Se", 0.8466, 0.7599, 0.1288], ["W", 0.3458, 0.4264, 0.0656], ["Se", 0.0126, 0.093, 0.003], ["Se", 0.0119, 0.0935, 0.129], ["W", 0.511, 0.7591, 0.0654], ["Se", 0.1791, 0.426, 0.0031], ["Se", 0.1789, 0.4266, 0.1286], ["W", 0.5119, 0.2602, 0.0657], ["Se", 0.1794, 0.9272, 0.003], ["Se", 0.1791, 0.9261, 0.1291], ["W", 0.6796, 0.5952, 0.0656], ["Se", 0.3449, 0.2591, 0.0029], ["Se", 0.3461, 0.2604, 0.1289], ["W", 0.8461, 0.9261, 0.0658], ["Se", 0.512, 0.5932, 0.0025], ["Se", 0.5124, 0.5933, 0.1284], ["W", 0.679, 0.0939, 0.0655], ["Se", 0.345, 0.76, 0.0024], ["Se", 0.3449, 0.7591, 0.1287], ["W", 0.847, 0.4281, 0.0649], ["Se", 0.5121, 0.0935, 0.0027], ["Se", 0.5127, 0.0946, 0.1283], ["W", 0.0127, 0.7601, 0.0658], ["Se", 0.6776, 0.4272, 0.003], ["Se", 0.6806, 0.4281, 0.1277], ["W", 0.0122, 0.26, 0.0657], ["Se", 0.6791, 0.9264, 0.0028], ["Se", 0.6782, 0.9255, 0.1279], ["O", 0.7353, 0.345, 0.6864], ["In", 0.7469, 0.3446, 0.4613], ["In", 0.4252, 0.6361, 0.4508], ["Mg", 0.1726, 0.3874, 0.2764], ["Mg", 0.6971, 0.1013, 0.3677], ["O", 0.3091, 0.0638, 0.3081], ["O", 0.5994, 0.4137, 0.2476], ["O", 0.1357, 0.2289, 0.3156], ["In", 0.8263, 0.6417, 0.7822], ["O", 0.8173, 0.9802, 0.8068], ["O", 0.7566, 0.1569, 0.6237], ["O", 0.163, 0.0095, 0.7193], ["In", 0.6352, 0.8064, 0.8154], ["O", 0.4713, 0.3814, 0.3336], ["O", 0.6387, 0.1467, 0.8259], ["Mg", 0.6816, 0.7876, 0.3612], ["In", 0.7651, 0.6961, 0.4781], ["In", 0.2564, 0.2631, 0.4676], ["In", 0.1471, 0.8223, 0.7607], ["O", 0.1579, 0.292, 0.6695], ["O", 0.3248, 0.8768, 0.7086], ["In", 0.5985, 0.4406, 0.5568], ["O", 0.9992, 0.9149, 0.3267], ["O", 0.2465, 0.6235, 0.4174], ["O", 0.6695, 0.6397, 0.8266], ["O", 0.8481, 0.4573, 0.3006], ["In", 0.0534, 0.9335, 0.4602], ["O", 0.4753, 0.1734, 0.727], ["O", 0.3907, 0.2113, 0.4198], ["O", 0.5055, 0.7992, 0.6558], ["O", 0.7889, 0.138, 0.5146], ["O", 0.5015, 0.7354, 0.8806], ["O", 0.3595, 0.4377, 0.4261], ["In", 0.988, 0.467, 0.8377], ["O", 0.9545, 0.7869, 0.5231], ["O", 0.5099, 0.717, 0.3161], ["In", 0.1807, 0.4906, 0.6375], ["Mg", 0.5803, 0.3649, 0.7008], ["O", 0.3018, 0.9885, 0.8048], ["In", 0.1429, 0.8679, 0.3102], ["In", 0.2823, 0.204, 0.3504], ["O", 0.2256, 0.8938, 0.4483], ["O", 0.0006, 0.8432, 0.6262], ["O", 0.2355, 0.5534, 0.7133], ["In", 0.9942, 0.0078, 0.7659], ["In", 0.9485, 0.196, 0.6497], ["O", 0.818, 0.4441, 0.891], ["In", 0.4858, 0.493, 0.7986], ["O", 0.2727, 0.7917, 0.2855], ["In", 0.9852, 0.1735, 0.529], ["O", 0.9222, 0.7309, 0.4256], ["In", 0.8565, 0.6741, 0.6653], ["O", 0.384, 0.5274, 0.6243], ["In", 0.3054, 0.6633, 0.8441], ["In", 0.5436, 0.5849, 0.6786], ["O", 0.7586, 0.9721, 0.3927], ["O", 0.5409, 0.4163, 0.6331], ["O", 0.6723, 0.7139, 0.2297], ["O", 0.1956, 0.6695, 0.613], ["O", 0.7241, 0.7612, 0.6443], ["O", 0.6656, 0.4768, 0.4797], ["In", 0.5017, 0.6977, 0.5788], ["O", 0.489, 0.8464, 0.4578], ["O", 0.4536, 0.8251, 0.7988], ["O", 0.7273, 0.6483, 0.3288], ["O", 0.9799, 0.8338, 0.7949], ["In", 0.3124, 0.0999, 0.5546], ["O", 0.9159, 0.2614, 0.8613], ["O", 0.3493, 0.4666, 0.2427], ["In", 0.3187, 0.1684, 0.7763], ["O", 0.067, 0.3573, 0.5718], ["O", 0.7821, 0.1063, 0.2316], ["In", 0.6307, 0.8619, 0.2536], ["O", 0.2638, 0.1334, 0.6263], ["O", 0.4609, 0.939, 0.365], ["O", 0.659, 0.0406, 0.7316], ["O", 0.1284, 0.6521, 0.5102], ["O", 0.5184, 0.9485, 0.2283], ["O", 0.4821, 0.0722, 0.6282], ["In", 0.0705, 0.4012, 0.3948], ["O", 0.7, 0.3184, 0.5474], ["O", 0.8202, 0.4566, 0.7938], ["O", 0.4182, 0.3991, 0.7286], ["In", 0.8562, 0.7854, 0.2721], ["O", 0.614, 0.6663, 0.4231], ["O", 0.6416, 0.1758, 0.3074], ["O", 0.0677, 0.6857, 0.3544], ["Mg", 0.0766, 0.0316, 0.6532], ["O", 0.9438, 0.4654, 0.4308], ["O", 0.9801, 0.3427, 0.7674], ["O", 0.1705, 0.5117, 0.3272], ["In", 0.3369, 0.8275, 0.5104], ["In", 0.0572, 0.7215, 0.5741], ["O", 0.154, 0.1973, 0.7875], ["O", 0.4522, 0.067, 0.5097], ["In", 0.6971, 0.9763, 0.4655], ["O", 0.6486, 0.149, 0.4317], ["Mg", 0.9137, 0.4481, 0.7241], ["O", 0.1078, 0.0988, 0.4091], ["Mg", 0.6978, 0.8971, 0.6913], ["In", 0.5377, 0.5464, 0.281], ["O", 0.9751, 0.653, 0.722], ["O", 0.3141, 0.5031, 0.8095], ["In", 0.4329, 0.0487, 0.4284], ["O", 0.4769, 0.3171, 0.8268], ["In", 0.6576, 0.3297, 0.8414], ["Mg", 0.6358, 0.3493, 0.3128], ["O", 0.9065, 0.0253, 0.6979], ["O", 0.8614, 0.569, 0.6005], ["In", 0.5394, 0.4401, 0.41], ["In", 0.056, 0.5849, 0.2773], ["O", 0.2499, 0.8955, 0.5684], ["O", 0.8284, 0.9115, 0.4961], ["O", 0.0061, 0.7362, 0.2532], ["O", 0.9582, 0.061, 0.5956], ["O", 0.0989, 0.3264, 0.4681], ["O", 0.1384, 0.0951, 0.5136], ["O", 0.7902, 0.9237, 0.301], ["O", 0.9792, 0.3962, 0.6625], ["O", 0.6508, 0.659, 0.5479], ["O", 0.1385, 0.6617, 0.81], ["In", 0.3965, 0.7363, 0.7256], ["In", 0.9571, 0.0688, 0.3504], ["In", 0.6166, 0.1012, 0.5612], ["In", 0.8554, 0.5862, 0.3634], ["O", 0.6921, 0.4031, 0.387], ["O", 0.3497, 0.6129, 0.5229], ["In", 0.8525, 0.8526, 0.5759], ["O", 0.5791, 0.7275, 0.7397], ["O", 0.5058, 0.8808, 0.5616], ["O", 0.3869, 0.3121, 0.5393], ["O", 0.1477, 0.5307, 0.8941], ["In", 0.3679, 0.8577, 0.6264], ["O", 0.904, 0.2325, 0.3529], ["In", 0.8116, 0.1563, 0.7918], ["In", 0.484, 0.0185, 0.7761], ["Mg", 0.3321, 0.3287, 0.6234], ["O", 0.0281, 0.4067, 0.241], ["In", 0.8264, 0.3751, 0.6139], ["In", 0.4488, 0.0055, 0.293], ["Mg", 0.3343, 0.0592, 0.6769], ["In", 0.8499, 0.2768, 0.28], ["In", 0.3336, 0.714, 0.3462], ["Mg", 0.1515, 0.4894, 0.5169], ["In", 0.0895, 0.6803, 0.4355], ["Mg", 0.6315, 0.1478, 0.6794], ["In", 0.1848, 0.3707, 0.748], ["O", 0.698, 0.5652, 0.7183], ["H", 0.5981, 0.0315, 0.2165], ["H", 0.3559, 0.4133, 0.2158], ["H", 0.6741, 0.4578, 0.2246], ["H", 0.8589, 0.1186, 0.2121], ["H", 0.8602, 0.2327, 0.8911], ["H", 0.515, 0.6783, 0.9039], ["H", 0.1553, 0.4525, 0.9025], ["H", 0.8165, 0.4176, 0.9256]]}, "definitions": "The barrier for holes is the channel's valence edge less the insulator's, and that for electrons is the insulator's conduction edge less the channel's. By our own rule, the glass's valence edge passes over one filled level for every 20 anions, which in oxides usually puts it 0.2 to 0.7 eV under the highest, and with nitrogen can put it further. Its conduction edge passes over up to as many empty levels that are spread over fewer than ten atoms.", "run_times": ["r²SCAN and HSE06 on the channel in our DFT code, 2 runs (3 to 12 atoms): 24 to 45 s each on 16 vCPUs (AMD EPYC, Intel Xeon).", "melt, quench and vibrations of the glass with PET-MAD, 6 runs (120 atoms): 2,416 to 3,695 s each on 4 vCPUs (AMD EPYC).", "r²SCAN relaxation of the glass in our DFT code, 6 runs (120 atoms): 203 to 522 s each on 16 vCPUs (AMD EPYC).", "levels of the glass in our DFT code, once with HSE06 and twice with dielectric-dependent PBE0, 6 runs (120 atoms): 329 to 524 s each on 16 vCPUs (AMD EPYC).", "melt and quench of the film with PET-MAD, 16 runs (156 atoms): 2,394 to 3,899 s each on 4 vCPUs (AMD EPYC).", "relaxation of the sheet on the film with PET-MAD and D3, 16 runs (192 atoms): 492 to 819 s each on 4 vCPUs (AMD EPYC).", "r²SCAN+rVV10 relaxation of the stack in our DFT code, 16 runs (192 atoms): 117 to 301 s each on 16 vCPUs (AMD EPYC, Intel Xeon)."]}